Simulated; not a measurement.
{"formula": "NiCu15", "space_group": "P-6m2", "property": "orbital make-up of the electronic states", "method": {"name": "r²SCAN, with Löwdin's projections of the states", "program": "our DFT code", "known_error": "In our tests on 61 crystals, our DFT code and VASP agreed within 0.05 eV on a centre and 1 point on a share nine times in ten, but another choice of orbitals often changes a share by 10 to 60% of itself, and typically moves a centre by 0.1 eV, or by 0.3 for an early metal's d and 0.7 for a metal's p."}, "notes": ["Our DFT code projects the states on free atoms' orbitals, made orthogonal by Löwdin's method, and our own script averages over energy, so counts and shares are approximate.", "A shell's centre is the mean energy of the middle 80% of its filled states, over all its element's atoms, and its marks are the means around their 10% and 90% points. Its count includes its share of the bonds, so a formally empty shell has one too.", "Energies are from the Fermi level, and states are counted down to −12 eV. A shell may have gaps between its marks, so its centre is a mean and needn't be a level. Weight in a distant band can pull a mark far out, and the centre too.", "Densities of states are of both spins, and are converged to about 5%, except beside narrow peaks and in dips. Those at the Fermi level are averaged over about 0.1 eV, so beside a steep edge they take in its tail."], "caution": "Some of these results are doubtful; see the notes after them.", "structure": {"cell": {"a": 5.042, "c": 8.27}, "sites": [["Ni", "1a", 0, 0, 0], ["Cu", "1b", 0, 0, 0.5], ["Cu", "2h", "1/3", "2/3", 0.2501], ["Cu", "3j", 0.5, 0.5, 0], ["Cu", "3k", 0.5003, 0.4997, 0.5], ["Cu", "6n", 0.8341, 0.1659, 0.2489]], "relaxed_in": "r²SCAN", "starting_structure": "a calculated one from the Alexandria database"}, "values": {"filled_shells": {"Ni 3d": {"electrons_per_atom": 9.0, "centre_eV": -1.41, "lower_mark_eV": -3.6, "upper_mark_eV": -0.6}, "Cu 3d": {"electrons_per_atom": 9.8, "centre_eV": -2.97, "lower_mark_eV": -4.6, "upper_mark_eV": -1.7}}, "states_at_the_fermi_level_per_eV_per_atom": 0.37, "mean_states_per_eV_per_atom_in_ranges_from_the_fermi_level": {"−1.5 to 0 eV": 0.7, "−0.3 to 0 eV": 0.38, "0 to 0.3 eV": 0.31, "0 to 1.5 eV": 0.27}, "shares_at_the_fermi_level_percent": {"Cu 3d": 30, "Ni 3d": 12, "the rest": 58}, "states_at_the_fermi_level_per_eV_per_atom_of_its_element": {"Ni 3d": 0.73, "Cu 3d": 0.12}}, "ground_state": {"method": "r²SCAN", "program": "our DFT code", "energy_above_hull_meV_per_atom": 16, "magnetic_order": "none"}, "notes_on_the_results": {"notes": ["Within 1.5 eV of the Fermi level the density of states, per eV and atom and averaged over about 0.1 eV, is highest (1.18) at −0.90 eV. Within 1.5 eV of the Fermi level it is lowest (0.22) at +1.35 eV.", "The rest of the states lies in shells that aren't named, such as most elements' outer s, or in no orbital, as between the atoms. At the Fermi level it is so large that the named shells are a poor description. Most metals' empty p shells aren't projected on, so their neighbours' counts and shares take in part of that weight."]}, "run_times": {"this_property": ["Our DFT code, r²SCAN single point with density of states (16 atoms, 320 k-points, 1,800-point k-mesh for the density of states): 92 s on 16 vCPUs (Intel Xeon)."]}}